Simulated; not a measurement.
{"formula": "WS2", "space_group": "P6_3/mmc", "property": "point defect", "of": {"defect": "interstitial O"}, "method": {"name": "r²SCAN+rVV10 supercell at one k-point, searched from several starting structures in PBEsol, corrected for its size, and set against HSE06's band edges, with the energies of the states that are stable or nearly so from a larger supercell of 114 atoms", "program": "VASP 6.6.1, with our DFT code for the band edges and the permittivity, and pydefect 0.10.1 for the correction", "known_error": "This sort of defect wasn't checked systematically, but donors' levels deeper than 0.1 eV were 0.4 eV from measured ones on average, and anion vacancies' 0.6 eV; formation energies were 0.5 eV off for Schottky and Frenkel pairs, nearly all in halides, and a like calculation of neutral oxygen vacancies was 0.8 eV off; those tests had no larger supercell."}, "notes": ["Charges from 0 to −2 were calculated, in a supercell of 54 atoms whose images lie 9.5 Å apart. There, at one mean-value k-point, away from Γ, VASP relaxed eleven defect structures with PBEsol, and then, with r²SCAN+rVV10, the best at each charge that the defect held. A relaxation stops, often at its first step in the second functional, once it is predicted to gain under 4 meV more in the first or 8 meV in the second, and that gain is counted. One that runs out of steps may have up to 50 meV left. The size correction (after Kumagai and Oba) uses a static permittivity of 5.4 to 13.3 by axis.", "O₂ is taken as no richer than at 1000 K and 1 bar, and all else is at 0 K.", "Only its likeliest places were calculated, so a lower one may have been missed. Only the nearest neighbours are listed, so longer bonds may be left out.", "The remaining notes are on the crystal's structure and ground state.", "The gap in r²SCAN+rVV10 is typically 20 to 30% too narrow, by our tests."], "caution": "Some of these results are doubtful; see the notes after them.", "values": {"host_band_gap_eV": 1.58, "stable_charges": [0], "further_charges_may_be_stable": true, "transition_levels": [], "formation_energy_with_fermi_level_at_valence_band_top_eV": {"0": 2.05}, "formation_energy_with_fermi_level_in_mid_gap_eV": 2.05, "growth_for_these_energies": {"favours_the_defect": "most", "chemical_potentials_from_elements_at_0_K_eV": {"O": -2.19}, "in_equilibrium_with": ["elemental S", "solid WO₃ from the Materials Project"]}}, "structure": {"cell": {"a": 3.17, "c": 12.492}, "sites": [["W", "2c", "1/3", "2/3", 0.25], ["S", "4f", "1/3", "2/3", 0.6249]], "relaxed_in": "r²SCAN+rVV10", "starting_structure": "a measured one from the Crystallography Open Database"}, "ground_state": {"method": "r²SCAN+rVV10", "program": "our DFT code", "energy_above_hull_meV_per_atom": 0, "magnetic_order": "none"}, "notes_on_the_results": {"notes": ["Aligned by the mean electrostatic potential, HSE06's valence-band top lies 0.23 eV below r²SCAN+rVV10's, and its conduction-band bottom 0.20 eV above r²SCAN+rVV10's, whose gap is 1.15 eV with the supercell's settings. These values leave out spin–orbit coupling, which narrows the ground state's gap by 0.05 eV. Unless it is said below, a deep level stays put while those edges move, so its depth changes by that edge's shift.", "With r²SCAN+rVV10, VASP also relaxed the states that are stable or nearly so in a larger supercell, of 114 atoms whose images lie 13.8 Å apart, and corrected them likewise. That changed their energies by −0.05 eV at 0. The results include those changes, while the structures and any other state's energy are the first cell's. Counting from the valence-band top, the first cell alone gave no level in the gap.", "The defect is neutral at every Fermi level, with no level in the gap.", "At a charge of 0, it has 1 S at 1.48 Å.", "From its element at 0 K, whatever else that would form, it costs 2.19 eV less.", "No run was made at a positive charge, since the search stops where PBEsol shows no level of the defect's own for more holes, so such a state isn't ruled out.", "With the Fermi level at the valence-band top, the formation energy is 6.43 eV at a charge of −2. By these runs that charge is never stable, and in a larger cell the defect may not keep it.", "The functionals r²SCAN+rVV10, HSE06 and DD-RSH-CAM agree that this defect stays neutral, with no donor or acceptor level. Further charges may be stable in each. These results aren't independent: each hybrid starts from r²SCAN+rVV10's structures and spins and tries no other charge, and r²SCAN+rVV10 takes HSE06's band edges.", "Across a series of dopants between the atoms in this crystal, r²SCAN+rVV10, HSE06 and DD-RSH-CAM only partly agree on the trend of the levels that all three give as values. Among 6 dopants, 10 pairs of those levels have the same charges and lie at least 5% of the gap apart in some functional, and all three put 7 of these pairs in the same order. That leaves out any level that one of them doesn't settle, on which they may agree less. On whether a dopant can turn positive, negative, both or neither anywhere in the gap, they agree for 10 of the 11 whose stable charges all three give."]}, "run_times": {"this_property": ["Our DFT code, r²SCAN single point, 2 runs (6 atoms): 5 s (98 k-points) and 5 s (432 k-points) on 4 vCPUs (AMD EPYC).", "Our DFT code, r²SCAN single point with band energies, 4 runs (6 atoms): from 4 s (98 k-points, bands at 7 k-points) to 5 s (98 k-points, bands at 21 k-points) on 4 vCPUs (AMD EPYC), summing to 18 s.", "Our DFT code, HSE06 single point with band energies (6 atoms, 243 k-points, bands at 4 k-points): 33 s on 16 vCPUs (AMD EPYC).", "Our DFT code, r²SCAN DFPT Γ-point phonons, permittivity and Born charges with their ground state (6 atoms, 243 k-points, further k-points of its own for the field's response): 18 s on 16 vCPUs (AMD EPYC).", "pydefect, finite-size charge corrections, 6 runs: 2 to 3 s each on 4 vCPUs (AMD EPYC), summing to 17 s.", "Its runs, timed or not, include those on the perfect crystal, and any on an element, but not those behind its hull of competing phases."]}}